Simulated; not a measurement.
{"formula": "MgCdTe2", "space_group": "Pmc2_1", "property": "surface energy and band edges", "of": {"face": "(1 0 0)", "terminations": ["CdTe, with MgTe at 2.29 Å beneath it as cut", "MgTe, with CdTe at 2.29 Å beneath it as cut"]}, "method": {"name": "r²SCAN+rVV10 on a slab, with HSE06 for the band edges that are marked so", "program": "dft", "known_error": "In our tests on ten faces, ionisation energies were on average 0.4 eV off in HSE06 and 0.8 in r²SCAN, and up to 1.1 and 1.7 too low (MgO), and seven faces' affinities 0.3 and 0.4 eV off on average, and up to 0.9 and 1.2; the surface energy is untested."}, "notes": ["The cut breaks 3.4 Cd–Te (2.83 Å) and 3.4 Mg–Te (2.78 Å) bonds per nm², for the two new faces together.", "The slab's two sides differ, so its energy and stress are their means, and any pair of numbers is in the order of the terminations.", "The slab is bare and stoichiometric. A learned potential (PET-OMat) chose its cut and starting positions, from which r²SCAN+rVV10 relaxed it, with its middle held. A reconstruction may have been missed.", "The remaining notes are on the crystal's structure and ground state.", "The gap in r²SCAN+rVV10 is typically 20 to 30% too narrow, by our tests.", "With spin–orbit coupling a gap in r²SCAN+rVV10 is usually too narrow, so it needn't be nearer the real one than the gap without."], "structure": {"cell": {"a": 4.588, "b": 7.908, "c": 7.498}, "sites": [["Mg", "2a", 0, 0.1665, 0], ["Cd", "2b", 0.5, 0.3332, 0.4986], ["Te", "2a", 0, 0.1639, 0.6283], ["Te", "2b", 0.5, 0.3293, 0.1211]], "relaxed_in": "r²SCAN+rVV10", "starting_structure": "a calculated one from the Alexandria database", "slab": {"atoms": 40, "thickness_A": 22.9, "surface_cell": {"a": 7.5, "b": 7.91, "gamma": 90.0}}}, "values": {"mean_surface_energy_J_per_m2": 0.39, "ionisation_energy_eV": [5.88, 5.77], "electron_affinity_eV": [3.81, 3.7], "ionisation_energy_hse06_eV": [6.09, 6.0], "electron_affinity_hse06_eV": [3.67, 3.59], "mean_tensile_surface_stress_averaged_over_directions_N_per_m": 0.3, "outer_atoms_move_out_from_slab_middle_A": [{"Cd": -0.59, "Te": 0.18}, {"Mg": -0.54, "Te": 0.22}]}, "ground_state": {"method": "r²SCAN+rVV10", "program": "dft", "energy_above_hull_meV_per_atom": 4, "magnetic_order": "none"}, "notes_on_the_results": {"notes": ["The values leave out spin–orbit coupling, which takes the crystal's gap from 2.07 to 1.82 eV, and can move both band edges."]}, "run_times": {"this_property": ["The learned potential PET-OMat, first guess at the structure, which DFT may not use (8 atoms): 8 s on 4 vCPUs (AMD EPYC).", "The learned potential PET-OMat, screening and relaxations of candidate slabs, 3 runs (at most 128 atoms): from 32 s (1 face) to 3.7 min (13 faces) on 16 vCPUs (AMD EPYC), summing to 5.0 min.", "r²SCAN+rVV10 relaxation in a fixed cell, 8 runs (cell with vacuum): from 12 s (16 atoms, 12 k-points, 5 steps) to 53 s (40 atoms, 6 k-points, 6 steps) on 16 vCPUs (AMD EPYC), summing to 4.0 min.", "r²SCAN+rVV10 single point, 11 runs: from 13 s (8 atoms, 60 k-points) to 56 s (24 atoms, 15 k-points, cell with vacuum) on 4 vCPUs (AMD EPYC), summing to 5.2 min.", "r²SCAN+rVV10 single point, 5 runs (9 k-points, cell with vacuum): from 12 s (24 atoms) to 31 s (40 atoms) on 16 vCPUs (AMD EPYC), summing to 1.9 min.", "r²SCAN+rVV10 single point with band energies, 4 runs (cell with vacuum): from 28 s (24 atoms, 15 k-points, bands at 22 k-points) to 69 s (40 atoms, 9 k-points, bands at 16 k-points) on 16 vCPUs (AMD EPYC), summing to 3.3 min.", "r²SCAN+rVV10 single point with band energies (8 atoms, 45 k-points, bands at 1 k-point): 10 s on 4 vCPUs (AMD EPYC).", "HSE06 single point with band energies (8 atoms, 45 k-points, bands at 2 k-points): 23 s on 16 vCPUs (AMD EPYC).", "HSE06 single point, 4 runs (cell with vacuum): from 1.7 min (16 atoms, 6 k-points) to 9.8 min (24 atoms, 4 k-points) on 16 vCPUs (AMD EPYC), summing to 22 min.", "Together these used 10 vCPU-hours.", "These runs were for 4 cuts of its faces together."]}}